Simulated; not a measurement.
{"material": "amorphous Si₀.₈Zr₀.₂O₁.₄₅N₀.₃₆ on GaN", "family": "amorphous insulators on GaN and silicon carbide", "design": {"channel": "GaN", "host": "Si", "guest": "Zr", "share": 0.2, "nitrogen": 0.2}, "what": "one periodic stack of amorphous Si₀.₈Zr₀.₂O₁.₄₅N₀.₃₆ and GaN(0001), with two interfaces", "formula": "Ga120Zr9H18N138O72Si36", "method": "Quenched from the melt with the learned potential PET-MAD, and partly relaxed in r²SCAN with the channel's inner planes held. The barriers use this stack's line-up, HSE06 edges for the channel, and dielectric-dependent PBE0 edges for the vibrating glass. The channel is two mirrored halves, whose backs are capped with hydrogen and face each other across a gap.", "check_against_measurements": {"summary": "Barriers for holes were compared with 18 photoemission values from three groups, mostly of simple oxides on GaN. A change of insulator within one group's values was 0.63 eV off, against 1.03 eV for predicting no change, but among the metal oxides alone it was hardly better than predicting no change. Barriers for electrons failed the same check (1.6 eV off, no better than no change), and oxynitrides, the interface's own dipole and the other properties are unchecked.", "properties": {"barrier for holes": {"bar": "missed, with an error in a change of 0.63 eV, where 0.5 was allowed and predicting no change gives 1.03", "least_change_taken_as_resolved": "0.65 eV"}}, "failed": {"barrier for electrons": "an error in a change of 1.63 eV, against a bar of 0.50 and 1.60 for predicting no change"}}, "known_limit": "Against 12 measured cases on GaN and SiC, ten of this method's conduction edges were within about 0.8 eV, as often high as low. MgO's was about 3 eV too low, and that of an oxide of Al and Ti 1.5 eV too high. So a change in the barrier for electrons between insulators was no better than predicting none.", "caveats": ["By our own rule, a cell is partly crystallised if its cations' strongest Bragg peak is over half a perfect crystal's. Glassy ones have 0.15 to 0.4 of it, and some lie between.", "The hybrid's gaps of these glasses can miss those of real films by about 2 eV either way. Silica's is 9.9 eV against a measured 8.9 (Afanas'ev and Stesmans, 2000), and MgO's barriers on GaN are 2.3 eV for holes and 0.1 for electrons, against a measured 1.2 and 2.8 (Supardan and colleagues, 2019)."], "against_photoemission": "This very pair wasn't compared. In the check's SiO₂ on GaN, the barrier for holes is within 0.1 eV of the median of 2 series of measurements (whose values span 1.2 eV). Nitrogen moves the valence edge, and this design may miss by another amount.", "quench_ps": 13.8, "partly_crystallised": false, "strongest_bragg_peak_of_the_cations": 0.184, "barriers_ev": {"electrons": 3.459, "holes": 0.164}, "r2scan_gap_at_one_k_point_ev": 0.835, "largest_force_left_ev_angstrom": 0.125, "structure_from_learned_potential": {"lattice_angstrom": [[9.567, 5.524, 0.0], [-9.567, 5.524, 0.0], [0.0, 0.0, 47.709]], "sites_fractional": [["Ga", 0.9983, 0.5019, 0.5888], ["Ga", 0.1682, 0.8351, 0.5855], ["Ga", 0.9983, 0.0076, 0.592], ["Ga", 0.1681, 0.3368, 0.5859], ["Ga", 0.3269, 0.6647, 0.5892], ["Ga", 0.3304, 0.1697, 0.5865], ["Ga", 0.502, 0.5013, 0.5865], ["Ga", 0.6658, 0.8296, 0.5877], ["Ga", 0.4929, 0.9949, 0.5881], ["Ga", 0.6679, 0.3306, 0.587], ["Ga", 0.8371, 0.6666, 0.5888], ["Ga", 0.8305, 0.1626, 0.5868], ["N", 0.1635, 0.6641, 0.5732], ["N", 0.3362, 0.0074, 0.5734], ["N", 0.1609, 0.1669, 0.5741], ["N", 0.3338, 0.5015, 0.5742], ["N", 0.4964, 0.8287, 0.5758], ["N", 0.5022, 0.3333, 0.5747], ["N", 0.6714, 0.6671, 0.5742], ["N", 0.8328, 0.9989, 0.575], ["N", 0.6647, 0.1618, 0.5744], ["N", 0.832, 0.4975, 0.5742], ["N", 0.0006, 0.8417, 0.5764], ["N", 0.9969, 0.3315, 0.5755], ["Ga", 0.1664, 0.6658, 0.5332], ["Ga", 0.3343, 0.0013, 0.5331], ["Ga", 0.1649, 0.1657, 0.5334], ["Ga", 0.3336, 0.5008, 0.5334], ["Ga", 0.4992, 0.8323, 0.5342], ["Ga", 0.5006, 0.3333, 0.5335], ["Ga", 0.6681, 0.6669, 0.5336], ["Ga", 0.8342, 0.9998, 0.5339], ["Ga", 0.6662, 0.1658, 0.5335], ["Ga", 0.8336, 0.5, 0.5337], ["Ga", 0.9997, 0.8351, 0.5345], ["Ga", 0.9994, 0.3336, 0.5337], ["N", 0.0, 0.5, 0.5202], ["N", 0.1667, 0.8333, 0.5202], ["N", 0.0, 0.0, 0.5202], ["N", 0.1667, 0.3333, 0.5202], ["N", 0.3333, 0.6667, 0.5202], ["N", 0.3333, 0.1667, 0.5202], ["N", 0.5, 0.5, 0.5202], ["N", 0.6667, 0.8333, 0.5202], ["N", 0.5, 0.0, 0.5202], ["N", 0.6667, 0.3333, 0.5202], ["N", 0.8333, 0.6667, 0.5202], ["N", 0.8333, 0.1667, 0.5202], ["Ga", 0.0, 0.5, 0.4792], ["Ga", 0.1667, 0.8333, 0.4792], ["Ga", 0.0, 0.0, 0.4792], ["Ga", 0.1667, 0.3333, 0.4792], ["Ga", 0.3333, 0.6667, 0.4792], ["Ga", 0.3333, 0.1667, 0.4792], ["Ga", 0.5, 0.5, 0.4792], ["Ga", 0.6667, 0.8333, 0.4792], ["Ga", 0.5, 0.0, 0.4792], ["Ga", 0.6667, 0.3333, 0.4792], ["Ga", 0.8333, 0.6667, 0.4792], ["Ga", 0.8333, 0.1667, 0.4792], ["N", 0.1667, 0.6667, 0.4658], ["N", 0.3333, 1.0, 0.4658], ["N", 0.1667, 0.1667, 0.4658], ["N", 0.3333, 0.5, 0.4658], ["N", 0.5, 0.8333, 0.4658], ["N", 0.5, 0.3333, 0.4658], ["N", 0.6667, 0.6667, 0.4658], ["N", 0.8333, 1.0, 0.4658], ["N", 0.6667, 0.1667, 0.4658], ["N", 0.8333, 0.5, 0.4658], ["N", 0.0, 0.8333, 0.4658], ["N", 1.0, 0.3333, 0.4658], ["Ga", 0.1667, 0.6667, 0.4248], ["Ga", 0.3333, 1.0, 0.4248], ["Ga", 0.1667, 0.1667, 0.4248], ["Ga", 0.3333, 0.5, 0.4248], ["Ga", 0.5, 0.8333, 0.4248], ["Ga", 0.5, 0.3333, 0.4248], ["Ga", 0.6667, 0.6667, 0.4248], ["Ga", 0.8333, 1.0, 0.4248], ["Ga", 0.6667, 0.1667, 0.4248], ["Ga", 0.8333, 0.5, 0.4248], ["Ga", 0.0, 0.8333, 0.4248], ["Ga", 1.0, 0.3333, 0.4248], ["N", 0.0, 0.5, 0.4114], ["N", 0.1667, 0.8333, 0.4114], ["N", 0.0, 0.0, 0.4114], ["N", 0.1667, 0.3333, 0.4114], ["N", 0.3333, 0.6667, 0.4114], ["N", 0.3333, 0.1667, 0.4114], ["N", 0.5, 0.5, 0.4114], ["N", 0.6667, 0.8333, 0.4114], ["N", 0.5, 0.0, 0.4114], ["N", 0.6667, 0.3333, 0.4114], ["N", 0.8333, 0.6667, 0.4114], ["N", 0.8333, 0.1667, 0.4114], ["Ga", 0.0, 0.5, 0.3703], ["Ga", 0.1667, 0.8333, 0.3703], ["Ga", 0.0, 0.0, 0.3703], ["Ga", 0.1667, 0.3333, 0.3703], ["Ga", 0.3333, 0.6667, 0.3703], ["Ga", 0.3333, 0.1667, 0.3703], ["Ga", 0.5, 0.5, 0.3703], ["Ga", 0.6667, 0.8333, 0.3703], ["Ga", 0.5, 0.0, 0.3703], ["Ga", 0.6667, 0.3333, 0.3703], ["Ga", 0.8333, 0.6667, 0.3703], ["Ga", 0.8333, 0.1667, 0.3703], ["N", 0.1667, 0.6667, 0.3569], ["N", 0.3333, 1.0, 0.3569], ["N", 0.1667, 0.1667, 0.3569], ["N", 0.3333, 0.5, 0.3569], ["N", 0.5, 0.8333, 0.3569], ["N", 0.5, 0.3333, 0.3569], ["N", 0.6667, 0.6667, 0.3569], ["N", 0.8333, 1.0, 0.3569], ["N", 0.6667, 0.1667, 0.3569], ["N", 0.8333, 0.5, 0.3569], ["N", 0.0, 0.8333, 0.3569], ["N", 1.0, 0.3333, 0.3569], ["H", 0.3333, 1.0, 0.3355], ["H", 0.1667, 0.1667, 0.3355], ["H", 0.3333, 0.5, 0.3355], ["H", 0.5, 0.8333, 0.3355], ["H", 0.6667, 0.6667, 0.3355], ["H", 0.6667, 0.1667, 0.3355], ["H", 0.8333, 0.5, 0.3355], ["H", 0.0, 0.8333, 0.3355], ["H", 1.0, 0.3333, 0.3355], ["Ga", 0.0097, 0.5073, 0.0007], ["Ga", 0.1616, 0.8264, 0.9997], ["Ga", 0.9975, 0.0067, 0.9979], ["Ga", 0.1682, 0.3354, 0.0064], ["Ga", 0.3391, 0.6683, 0.9968], ["Ga", 0.3395, 0.1759, 0.995], ["Ga", 0.5043, 0.5015, 0.9984], ["Ga", 0.6659, 0.8375, 0.9997], ["Ga", 0.4982, 0.0008, 0.0067], ["Ga", 0.6759, 0.3386, 0.9991], ["Ga", 0.84, 0.672, 0.0056], ["Ga", 0.835, 0.168, 0.0038], ["N", 0.1765, 0.6686, 0.0139], ["N", 0.3289, 0.001, 0.0111], ["N", 0.1689, 0.1666, 0.012], ["N", 0.3379, 0.5001, 0.0133], ["N", 0.5023, 0.8365, 0.0142], ["N", 0.507, 0.3362, 0.0126], ["N", 0.6699, 0.6718, 0.0128], ["N", 0.8326, 0.0006, 0.0144], ["N", 0.6668, 0.1687, 0.0143], ["N", 0.8409, 0.5057, 0.0141], ["N", 0.0026, 0.8439, 0.0135], ["N", 0.0011, 0.3332, 0.0159], ["Ga", 0.1688, 0.6668, 0.0543], ["Ga", 0.331, 0.0006, 0.0542], ["Ga", 0.1672, 0.1651, 0.0542], ["Ga", 0.3355, 0.5017, 0.0546], ["Ga", 0.5, 0.832, 0.0551], ["Ga", 0.5005, 0.3335, 0.0534], ["Ga", 0.6657, 0.667, 0.0547], ["Ga", 0.8334, 0.9992, 0.0549], ["Ga", 0.6673, 0.1682, 0.0557], ["Ga", 0.8341, 0.4995, 0.0552], ["Ga", 0.0014, 0.8361, 0.0549], ["Ga", 0.9999, 0.3336, 0.0562], ["N", 0.0, 0.5, 0.0679], ["N", 0.1667, 0.8333, 0.0679], ["N", 0.0, 0.0, 0.0679], ["N", 0.1667, 0.3333, 0.0679], ["N", 0.3333, 0.6667, 0.0679], ["N", 0.3333, 0.1667, 0.0679], ["N", 0.5, 0.5, 0.0679], ["N", 0.6667, 0.8333, 0.0679], ["N", 0.5, 0.0, 0.0679], ["N", 0.6667, 0.3333, 0.0679], ["N", 0.8333, 0.6667, 0.0679], ["N", 0.8333, 0.1667, 0.0679], ["Ga", 0.0, 0.5, 0.1089], ["Ga", 0.1667, 0.8333, 0.1089], ["Ga", 0.0, 0.0, 0.1089], ["Ga", 0.1667, 0.3333, 0.1089], ["Ga", 0.3333, 0.6667, 0.1089], ["Ga", 0.3333, 0.1667, 0.1089], ["Ga", 0.5, 0.5, 0.1089], ["Ga", 0.6667, 0.8333, 0.1089], ["Ga", 0.5, 0.0, 0.1089], ["Ga", 0.6667, 0.3333, 0.1089], ["Ga", 0.8333, 0.6667, 0.1089], ["Ga", 0.8333, 0.1667, 0.1089], ["N", 0.1667, 0.6667, 0.1223], ["N", 0.3333, 1.0, 0.1223], ["N", 0.1667, 0.1667, 0.1223], ["N", 0.3333, 0.5, 0.1223], ["N", 0.5, 0.8333, 0.1223], ["N", 0.5, 0.3333, 0.1223], ["N", 0.6667, 0.6667, 0.1223], ["N", 0.8333, 1.0, 0.1223], ["N", 0.6667, 0.1667, 0.1223], ["N", 0.8333, 0.5, 0.1223], ["N", 0.0, 0.8333, 0.1223], ["N", 1.0, 0.3333, 0.1223], ["Ga", 0.1667, 0.6667, 0.1633], ["Ga", 0.3333, 1.0, 0.1633], ["Ga", 0.1667, 0.1667, 0.1633], ["Ga", 0.3333, 0.5, 0.1633], ["Ga", 0.5, 0.8333, 0.1633], ["Ga", 0.5, 0.3333, 0.1633], ["Ga", 0.6667, 0.6667, 0.1633], ["Ga", 0.8333, 1.0, 0.1633], ["Ga", 0.6667, 0.1667, 0.1633], ["Ga", 0.8333, 0.5, 0.1633], ["Ga", 0.0, 0.8333, 0.1633], ["Ga", 1.0, 0.3333, 0.1633], ["N", 0.0, 0.5, 0.1767], ["N", 0.1667, 0.8333, 0.1767], ["N", 0.0, 0.0, 0.1767], ["N", 0.1667, 0.3333, 0.1767], ["N", 0.3333, 0.6667, 0.1767], ["N", 0.3333, 0.1667, 0.1767], ["N", 0.5, 0.5, 0.1767], ["N", 0.6667, 0.8333, 0.1767], ["N", 0.5, 0.0, 0.1767], ["N", 0.6667, 0.3333, 0.1767], ["N", 0.8333, 0.6667, 0.1767], ["N", 0.8333, 0.1667, 0.1767], ["Ga", 0.0, 0.5, 0.2177], ["Ga", 0.1667, 0.8333, 0.2177], ["Ga", 0.0, 0.0, 0.2177], ["Ga", 0.1667, 0.3333, 0.2177], ["Ga", 0.3333, 0.6667, 0.2177], ["Ga", 0.3333, 0.1667, 0.2177], ["Ga", 0.5, 0.5, 0.2177], ["Ga", 0.6667, 0.8333, 0.2177], ["Ga", 0.5, 0.0, 0.2177], ["Ga", 0.6667, 0.3333, 0.2177], ["Ga", 0.8333, 0.6667, 0.2177], ["Ga", 0.8333, 0.1667, 0.2177], ["N", 0.1667, 0.6667, 0.2312], ["N", 0.3333, 1.0, 0.2312], ["N", 0.1667, 0.1667, 0.2312], ["N", 0.3333, 0.5, 0.2312], ["N", 0.5, 0.8333, 0.2312], ["N", 0.5, 0.3333, 0.2312], ["N", 0.6667, 0.6667, 0.2312], ["N", 0.8333, 1.0, 0.2312], ["N", 0.6667, 0.1667, 0.2312], ["N", 0.8333, 0.5, 0.2312], ["N", 0.0, 0.8333, 0.2312], ["N", 1.0, 0.3333, 0.2312], ["H", 0.3333, 1.0, 0.2525], ["H", 0.1667, 0.1667, 0.2525], ["H", 0.3333, 0.5, 0.2525], ["H", 0.5, 0.8333, 0.2525], ["H", 0.6667, 0.6667, 0.2525], ["H", 0.6667, 0.1667, 0.2525], ["H", 0.8333, 0.5, 0.2525], ["H", 0.0, 0.8333, 0.2525], ["H", 1.0, 0.3333, 0.2525], ["O", 0.3229, 0.8839, 0.7848], ["O", 0.9706, 0.0254, 0.7111], ["O", 0.873, 0.3019, 0.8684], ["N", 0.6575, 0.186, 0.6734], ["O", 0.8781, 0.2299, 0.7825], ["N", 0.0158, 0.0775, 0.6326], ["Si", 0.4791, 0.6163, 0.8088], ["O", 0.7715, 0.7884, 0.7181], ["O", 0.364, 0.304, 0.8699], ["O", 0.25, 0.9386, 0.9442], ["O", 0.648, 0.7237, 0.8094], ["Zr", 0.302, 0.4403, 0.8733], ["O", 0.8726, 0.6498, 0.6253], ["O", 0.4569, 0.8595, 0.8272], ["O", 0.1872, 0.3582, 0.7099], ["O", 0.4954, 0.2926, 0.7604], ["O", 0.8674, 0.7639, 0.7658], ["O", 0.2381, 0.1378, 0.8019], ["O", 0.5532, 0.5183, 0.961], ["Si", 0.4381, 0.8417, 0.7933], ["O", 0.3045, 0.206, 0.623], ["Si", 0.6703, 0.7979, 0.6565], ["O", 0.5357, 0.0951, 0.7409], ["O", 0.1708, 0.3536, 0.6288], ["N", 0.1556, 0.4961, 0.6755], ["N", 0.8558, 0.3883, 0.8217], ["O", 0.4575, 0.4744, 0.7925], ["N", 0.4211, 0.6069, 0.8429], ["O", 0.0595, 0.7267, 0.9686], ["Zr", 0.5728, 0.3557, 0.9377], ["Si", 0.8946, 0.0914, 0.6524], ["O", 0.2285, 0.0551, 0.7465], ["Si", 0.7934, 0.9481, 0.715], ["O", 0.886, 0.7669, 0.8544], ["Si", 0.8655, 0.4586, 0.7335], ["Si", 0.0403, 0.356, 0.6961], ["O", 0.9054, 0.3448, 0.9187], ["Si", 0.9338, 0.2292, 0.7516], ["O", 0.8666, 0.5423, 0.868], ["O", 0.9657, 0.0288, 0.9604], ["Si", 0.949, 0.5955, 0.6464], ["Si", 0.5377, 0.509, 0.6556], ["O", 0.5032, 0.1734, 0.8082], ["O", 0.9646, 0.991, 0.806], ["Si", 0.9675, 0.6814, 0.8467], ["O", 0.6922, 0.8741, 0.9609], ["Si", 0.3347, 0.0971, 0.9309], ["N", 0.0131, 0.5009, 0.6282], ["Si", 0.1097, 0.7892, 0.9373], ["O", 0.4947, 0.169, 0.9189], ["Zr", 0.8198, 0.6873, 0.8956], ["N", 0.0927, 0.2714, 0.8901], ["Si", 0.4683, 0.7896, 0.6987], ["O", 0.3419, 0.0593, 0.6667], ["O", 0.657, 0.1112, 0.8385], ["O", 0.7909, 0.9501, 0.6729], ["Si", 0.1082, 0.1152, 0.8202], ["O", 0.9773, 0.7831, 0.9216], ["O", 0.702, 0.3519, 0.7248], ["O", 0.8291, 0.1663, 0.963], ["O", 0.697, 0.484, 0.7953], ["N", 0.8026, 0.0812, 0.7373], ["Si", 0.2968, 0.5028, 0.6928], ["O", 0.2326, 0.8479, 0.62], ["Si", 0.5422, 0.1614, 0.8401], ["O", 0.5195, 0.0031, 0.6266], ["Si", 0.6255, 0.0073, 0.7436], ["Si", 0.7458, 0.9414, 0.8867], ["O", 0.3544, 0.834, 0.6931], ["O", 0.8283, 0.4819, 0.6678], ["O", 0.5247, 0.7795, 0.6674], ["Si", 0.5436, 0.2412, 0.7314], ["O", 0.1571, 0.7019, 0.9174], ["O", 0.4004, 0.5391, 0.9063], ["Si", 0.9975, 0.3502, 0.8918], ["O", 0.6315, 0.3116, 0.8577], ["O", 0.6828, 0.2907, 0.6256], ["N", 0.9571, 0.3698, 0.7253], ["O", 0.7097, 0.843, 0.6249], ["Si", 0.0314, 0.1458, 0.8646], ["O", 0.0638, 0.7185, 0.6661], ["Si", 0.6514, 0.1331, 0.6408], ["O", 0.3405, 0.7494, 0.8773], ["Zr", 0.347, 0.0745, 0.7806], ["O", 0.0757, 0.2209, 0.7537], ["O", 0.1207, 0.5104, 0.8825], ["O", 0.0081, 0.4417, 0.9661], ["Zr", 0.1545, 0.1502, 0.7251], ["O", 0.8948, 0.4774, 0.7669], ["O", 0.4012, 0.4838, 0.673], ["Si", 0.3937, 0.2154, 0.6755], ["O", 0.5123, 0.5241, 0.6236], ["Si", 0.8243, 0.0201, 0.9485], ["O", 0.2436, 0.0822, 0.903], ["O", 0.5907, 0.8708, 0.8737], ["Si", 0.7916, 0.6808, 0.7377], ["N", 0.6057, 0.8925, 0.718], ["O", 0.7248, 0.795, 0.9027], ["O", 0.4065, 0.6823, 0.7883], ["Si", 0.57, 0.4539, 0.7744], ["O", 0.7973, 0.127, 0.6303], ["N", 0.3657, 0.2143, 0.9572], ["Si", 0.1818, 0.2092, 0.6401], ["O", 0.3846, 0.6325, 0.7129], ["O", 0.6698, 0.5173, 0.9113], ["O", 0.634, 0.5542, 0.747], ["Si", 0.2878, 0.1322, 0.8704], ["Si", 0.4577, 0.7712, 0.8543], ["O", 0.2985, 0.6296, 0.6274], ["O", 0.2391, 0.215, 0.6729], ["Si", 0.7978, 0.384, 0.8541], ["Si", 0.6851, 0.34, 0.6613], ["O", 0.1139, 0.74, 0.863], ["Zr", 0.8483, 0.7877, 0.8059], ["O", 0.8787, 0.6082, 0.724], ["N", 0.7251, 0.3457, 0.9608], ["N", 0.4002, 0.6743, 0.9614], ["Zr", 0.856, 0.1925, 0.8238], ["O", 0.3933, 0.0826, 0.8576], ["O", 0.7883, 0.0351, 0.9165], ["N", 0.9515, 0.6641, 0.8123], ["O", 0.9623, 0.2201, 0.6751], ["N", 0.5424, 0.3609, 0.6636], ["Si", 0.1577, 0.4994, 0.6397], ["Si", 0.1811, 0.6788, 0.8852], ["Zr", 0.2626, 0.8597, 0.6594], ["O", 0.4216, 0.2284, 0.7099], ["N", 0.1298, 0.0682, 0.8544], ["O", 0.6719, 0.6572, 0.6657], ["N", 0.8587, 0.0361, 0.8622], ["Si", 0.8651, 0.3314, 0.9512], ["Si", 0.8544, 0.5002, 0.7982], ["O", 0.5809, 0.9451, 0.7755], ["Zr", 0.5254, 0.6604, 0.9366], ["N", 0.0689, 0.2396, 0.8321]]}, "structure_after_r2scan": {"lattice_angstrom": [[9.567, 5.524, 0.0], [-9.567, 5.524, 0.0], [0.0, 0.0, 47.709]], "sites_fractional": [["Ga", 0.9943, 0.4984, 0.5888], ["Ga", 0.166, 0.8317, 0.5862], ["Ga", 0.9946, 0.0037, 0.592], ["Ga", 0.1652, 0.3333, 0.5864], ["Ga", 0.322, 0.6611, 0.5897], ["Ga", 0.327, 0.1671, 0.5868], ["Ga", 0.4991, 0.4984, 0.5865], ["Ga", 0.6611, 0.826, 0.5876], ["Ga", 0.4901, 0.9919, 0.5882], ["Ga", 0.6641, 0.3277, 0.5873], ["Ga", 0.8329, 0.6632, 0.5888], ["Ga", 0.8279, 0.1598, 0.5871], ["N", 0.1601, 0.6609, 0.5732], ["N", 0.3332, 0.0046, 0.5737], ["N", 0.1577, 0.1641, 0.5741], ["N", 0.3309, 0.4985, 0.5744], ["N", 0.4921, 0.8252, 0.5757], ["N", 0.4989, 0.3301, 0.5745], ["N", 0.6682, 0.6644, 0.5741], ["N", 0.8292, 0.9957, 0.5751], ["N", 0.6627, 0.1597, 0.5745], ["N", 0.8284, 0.4944, 0.5742], ["N", 0.9984, 0.8382, 0.5765], ["N", 0.9947, 0.3288, 0.5755], ["Ga", 0.1663, 0.6656, 0.5334], ["Ga", 0.334, 0.0011, 0.5334], ["Ga", 0.1647, 0.1656, 0.5336], ["Ga", 0.3332, 0.5005, 0.5337], ["Ga", 0.4985, 0.8318, 0.5344], ["Ga", 0.5003, 0.333, 0.5337], ["Ga", 0.6678, 0.6666, 0.5337], ["Ga", 0.8339, 0.9995, 0.5341], ["Ga", 0.6661, 0.1657, 0.5337], ["Ga", 0.8332, 0.4997, 0.5337], ["Ga", 0.9997, 0.8349, 0.5348], ["Ga", 0.9992, 0.3333, 0.534], ["N", 0.0, 0.5, 0.5202], ["N", 0.1667, 0.8333, 0.5202], ["N", 0.0, 0.0, 0.5202], ["N", 0.1667, 0.3333, 0.5202], ["N", 0.3333, 0.6667, 0.5202], ["N", 0.3333, 0.1667, 0.5202], ["N", 0.5, 0.5, 0.5202], ["N", 0.6667, 0.8333, 0.5202], ["N", 0.5, 0.0, 0.5202], ["N", 0.6667, 0.3333, 0.5202], ["N", 0.8333, 0.6667, 0.5202], ["N", 0.8333, 0.1667, 0.5202], ["Ga", 0.0, 0.5, 0.4792], ["Ga", 0.1667, 0.8333, 0.4792], ["Ga", 0.0, 0.0, 0.4792], ["Ga", 0.1667, 0.3333, 0.4792], ["Ga", 0.3333, 0.6667, 0.4792], ["Ga", 0.3333, 0.1667, 0.4792], ["Ga", 0.5, 0.5, 0.4792], ["Ga", 0.6667, 0.8333, 0.4792], ["Ga", 0.5, 0.0, 0.4792], ["Ga", 0.6667, 0.3333, 0.4792], ["Ga", 0.8333, 0.6667, 0.4792], ["Ga", 0.8333, 0.1667, 0.4792], ["N", 0.1667, 0.6667, 0.4658], ["N", 0.3333, 1.0, 0.4658], ["N", 0.1667, 0.1667, 0.4658], ["N", 0.3333, 0.5, 0.4658], ["N", 0.5, 0.8333, 0.4658], ["N", 0.5, 0.3333, 0.4658], ["N", 0.6667, 0.6667, 0.4658], ["N", 0.8333, 1.0, 0.4658], ["N", 0.6667, 0.1667, 0.4658], ["N", 0.8333, 0.5, 0.4658], ["N", 0.0, 0.8333, 0.4658], ["N", 1.0, 0.3333, 0.4658], ["Ga", 0.1667, 0.6667, 0.4248], ["Ga", 0.3333, 1.0, 0.4248], ["Ga", 0.1667, 0.1667, 0.4248], ["Ga", 0.3333, 0.5, 0.4248], ["Ga", 0.5, 0.8333, 0.4248], ["Ga", 0.5, 0.3333, 0.4248], ["Ga", 0.6667, 0.6667, 0.4248], ["Ga", 0.8333, 1.0, 0.4248], ["Ga", 0.6667, 0.1667, 0.4248], ["Ga", 0.8333, 0.5, 0.4248], ["Ga", 0.0, 0.8333, 0.4248], ["Ga", 1.0, 0.3333, 0.4248], ["N", 0.0, 0.5, 0.4114], ["N", 0.1667, 0.8333, 0.4114], ["N", 0.0, 0.0, 0.4114], ["N", 0.1667, 0.3333, 0.4114], ["N", 0.3333, 0.6667, 0.4114], ["N", 0.3333, 0.1667, 0.4114], ["N", 0.5, 0.5, 0.4114], ["N", 0.6667, 0.8333, 0.4114], ["N", 0.5, 0.0, 0.4114], ["N", 0.6667, 0.3333, 0.4114], ["N", 0.8333, 0.6667, 0.4114], ["N", 0.8333, 0.1667, 0.4114], ["Ga", 0.0, 0.5, 0.3703], ["Ga", 0.1667, 0.8333, 0.3703], ["Ga", 0.0, 0.0, 0.3703], ["Ga", 0.1667, 0.3333, 0.3703], ["Ga", 0.3333, 0.6667, 0.3703], ["Ga", 0.3333, 0.1667, 0.3703], ["Ga", 0.5, 0.5, 0.3703], ["Ga", 0.6667, 0.8333, 0.3703], ["Ga", 0.5, 0.0, 0.3703], ["Ga", 0.6667, 0.3333, 0.3703], ["Ga", 0.8333, 0.6667, 0.3703], ["Ga", 0.8333, 0.1667, 0.3703], ["N", 0.1667, 0.6667, 0.3569], ["N", 0.3333, 1.0, 0.3569], ["N", 0.1667, 0.1667, 0.3569], ["N", 0.3333, 0.5, 0.3569], ["N", 0.5, 0.8333, 0.3569], ["N", 0.5, 0.3333, 0.3569], ["N", 0.6667, 0.6667, 0.3569], ["N", 0.8333, 1.0, 0.3569], ["N", 0.6667, 0.1667, 0.3569], ["N", 0.8333, 0.5, 0.3569], ["N", 0.0, 0.8333, 0.3569], ["N", 1.0, 0.3333, 0.3569], ["H", 0.3333, 1.0, 0.3355], ["H", 0.1667, 0.1667, 0.3355], ["H", 0.3333, 0.5, 0.3355], ["H", 0.5, 0.8333, 0.3355], ["H", 0.6667, 0.6667, 0.3355], ["H", 0.6667, 0.1667, 0.3355], ["H", 0.8333, 0.5, 0.3355], ["H", 0.0, 0.8333, 0.3355], ["H", 1.0, 0.3333, 0.3355], ["Ga", 0.0056, 0.5068, 0.9994], ["Ga", 0.1587, 0.8278, 0.9979], ["Ga", 0.9952, 0.007, 0.9977], ["Ga", 0.1676, 0.3361, 0.0055], ["Ga", 0.338, 0.6675, 0.9963], ["Ga", 0.3353, 0.1744, 0.9955], ["Ga", 0.5034, 0.5004, 0.9983], ["Ga", 0.6653, 0.8342, 0.9998], ["Ga", 0.4987, 0.9999, 0.0061], ["Ga", 0.6718, 0.3372, 0.9992], ["Ga", 0.8471, 0.6718, 0.0018], ["Ga", 0.8338, 0.1671, 0.0036], ["N", 0.1739, 0.6694, 0.0128], ["N", 0.3288, 0.9996, 0.0111], ["N", 0.1659, 0.1665, 0.0124], ["N", 0.3377, 0.5, 0.0134], ["N", 0.5018, 0.8352, 0.0142], ["N", 0.5036, 0.3341, 0.0129], ["N", 0.6734, 0.6697, 0.012], ["N", 0.8311, 0.0001, 0.0146], ["N", 0.6663, 0.1682, 0.0145], ["N", 0.8384, 0.5035, 0.0141], ["N", 0.0034, 0.8462, 0.0132], ["N", 0.0006, 0.3333, 0.0155], ["Ga", 0.1685, 0.667, 0.0535], ["Ga", 0.3305, 0.0001, 0.0537], ["Ga", 0.1665, 0.1652, 0.0539], ["Ga", 0.3354, 0.5014, 0.0544], ["Ga", 0.5, 0.832, 0.0548], ["Ga", 0.5002, 0.3334, 0.0534], ["Ga", 0.6674, 0.6668, 0.0537], ["Ga", 0.8334, 0.9993, 0.0548], ["Ga", 0.6671, 0.168, 0.0554], ["Ga", 0.834, 0.5002, 0.0546], ["Ga", 0.0007, 0.8358, 0.0542], ["Ga", 0.0001, 0.3339, 0.0557], ["N", 0.0, 0.5, 0.0679], ["N", 0.1667, 0.8333, 0.0679], ["N", 0.0, 0.0, 0.0679], ["N", 0.1667, 0.3333, 0.0679], ["N", 0.3333, 0.6667, 0.0679], ["N", 0.3333, 0.1667, 0.0679], ["N", 0.5, 0.5, 0.0679], ["N", 0.6667, 0.8333, 0.0679], ["N", 0.5, 0.0, 0.0679], ["N", 0.6667, 0.3333, 0.0679], ["N", 0.8333, 0.6667, 0.0679], ["N", 0.8333, 0.1667, 0.0679], ["Ga", 0.0, 0.5, 0.1089], ["Ga", 0.1667, 0.8333, 0.1089], ["Ga", 0.0, 0.0, 0.1089], ["Ga", 0.1667, 0.3333, 0.1089], ["Ga", 0.3333, 0.6667, 0.1089], ["Ga", 0.3333, 0.1667, 0.1089], ["Ga", 0.5, 0.5, 0.1089], ["Ga", 0.6667, 0.8333, 0.1089], ["Ga", 0.5, 0.0, 0.1089], ["Ga", 0.6667, 0.3333, 0.1089], ["Ga", 0.8333, 0.6667, 0.1089], ["Ga", 0.8333, 0.1667, 0.1089], ["N", 0.1667, 0.6667, 0.1223], ["N", 0.3333, 1.0, 0.1223], ["N", 0.1667, 0.1667, 0.1223], ["N", 0.3333, 0.5, 0.1223], ["N", 0.5, 0.8333, 0.1223], ["N", 0.5, 0.3333, 0.1223], ["N", 0.6667, 0.6667, 0.1223], ["N", 0.8333, 1.0, 0.1223], ["N", 0.6667, 0.1667, 0.1223], ["N", 0.8333, 0.5, 0.1223], ["N", 0.0, 0.8333, 0.1223], ["N", 1.0, 0.3333, 0.1223], ["Ga", 0.1667, 0.6667, 0.1633], ["Ga", 0.3333, 1.0, 0.1633], ["Ga", 0.1667, 0.1667, 0.1633], ["Ga", 0.3333, 0.5, 0.1633], ["Ga", 0.5, 0.8333, 0.1633], ["Ga", 0.5, 0.3333, 0.1633], ["Ga", 0.6667, 0.6667, 0.1633], ["Ga", 0.8333, 1.0, 0.1633], ["Ga", 0.6667, 0.1667, 0.1633], ["Ga", 0.8333, 0.5, 0.1633], ["Ga", 0.0, 0.8333, 0.1633], ["Ga", 1.0, 0.3333, 0.1633], ["N", 0.0, 0.5, 0.1767], ["N", 0.1667, 0.8333, 0.1767], ["N", 0.0, 0.0, 0.1767], ["N", 0.1667, 0.3333, 0.1767], ["N", 0.3333, 0.6667, 0.1767], ["N", 0.3333, 0.1667, 0.1767], ["N", 0.5, 0.5, 0.1767], ["N", 0.6667, 0.8333, 0.1767], ["N", 0.5, 0.0, 0.1767], ["N", 0.6667, 0.3333, 0.1767], ["N", 0.8333, 0.6667, 0.1767], ["N", 0.8333, 0.1667, 0.1767], ["Ga", 0.0, 0.5, 0.2177], ["Ga", 0.1667, 0.8333, 0.2177], ["Ga", 0.0, 0.0, 0.2177], ["Ga", 0.1667, 0.3333, 0.2177], ["Ga", 0.3333, 0.6667, 0.2177], ["Ga", 0.3333, 0.1667, 0.2177], ["Ga", 0.5, 0.5, 0.2177], ["Ga", 0.6667, 0.8333, 0.2177], ["Ga", 0.5, 0.0, 0.2177], ["Ga", 0.6667, 0.3333, 0.2177], ["Ga", 0.8333, 0.6667, 0.2177], ["Ga", 0.8333, 0.1667, 0.2177], ["N", 0.1667, 0.6667, 0.2312], ["N", 0.3333, 1.0, 0.2312], ["N", 0.1667, 0.1667, 0.2312], ["N", 0.3333, 0.5, 0.2312], ["N", 0.5, 0.8333, 0.2312], ["N", 0.5, 0.3333, 0.2312], ["N", 0.6667, 0.6667, 0.2312], ["N", 0.8333, 1.0, 0.2312], ["N", 0.6667, 0.1667, 0.2312], ["N", 0.8333, 0.5, 0.2312], ["N", 0.0, 0.8333, 0.2312], ["N", 1.0, 0.3333, 0.2312], ["H", 0.3333, 1.0, 0.2525], ["H", 0.1667, 0.1667, 0.2525], ["H", 0.3333, 0.5, 0.2525], ["H", 0.5, 0.8333, 0.2525], ["H", 0.6667, 0.6667, 0.2525], ["H", 0.6667, 0.1667, 0.2525], ["H", 0.8333, 0.5, 0.2525], ["H", 0.0, 0.8333, 0.2525], ["H", 1.0, 0.3333, 0.2525], ["O", 0.3015, 0.8648, 0.7858], ["O", 0.9525, 0.0116, 0.7121], ["O", 0.8523, 0.2828, 0.8689], ["N", 0.6534, 0.1802, 0.6733], ["O", 0.8646, 0.217, 0.7841], ["N", 0.0073, 0.0675, 0.6326], ["Si", 0.458, 0.5974, 0.8099], ["O", 0.7544, 0.7728, 0.7195], ["O", 0.3408, 0.2786, 0.8737], ["O", 0.2116, 0.9172, 0.9503], ["O", 0.6266, 0.7059, 0.8105], ["Zr", 0.2773, 0.4146, 0.8741], ["O", 0.8653, 0.6442, 0.6252], ["O", 0.4334, 0.8382, 0.8286], ["O", 0.1742, 0.3441, 0.7102], ["O", 0.4778, 0.2761, 0.7617], ["O", 0.8497, 0.7459, 0.767], ["O", 0.2181, 0.1204, 0.8037], ["O", 0.5413, 0.5039, 0.9608], ["Si", 0.4157, 0.8213, 0.7946], ["O", 0.296, 0.1981, 0.6232], ["Si", 0.657, 0.7889, 0.6567], ["O", 0.5181, 0.0778, 0.7424], ["O", 0.1605, 0.3432, 0.6289], ["N", 0.1417, 0.4833, 0.676], ["N", 0.8336, 0.3691, 0.8225], ["O", 0.4376, 0.4562, 0.7934], ["N", 0.3984, 0.5851, 0.8441], ["O", 0.0177, 0.6996, 0.9706], ["Zr", 0.5498, 0.3333, 0.9372], ["Si", 0.8851, 0.0797, 0.6527], ["O", 0.2118, 0.042, 0.7476], ["Si", 0.7776, 0.9334, 0.7177], ["O", 0.8615, 0.7459, 0.8554], ["Si", 0.8484, 0.4421, 0.7346], ["Si", 0.0266, 0.3427, 0.6968], ["O", 0.8792, 0.3272, 0.9188], ["Si", 0.918, 0.2154, 0.753], ["O", 0.843, 0.5216, 0.8689], ["O", 0.9586, 0.026, 0.9603], ["Si", 0.9396, 0.5882, 0.6465], ["Si", 0.5261, 0.4979, 0.6562], ["O", 0.4825, 0.1542, 0.8094], ["O", 0.9447, 0.9721, 0.8076], ["Si", 0.946, 0.6618, 0.8479], ["O", 0.6863, 0.8652, 0.9616], ["Si", 0.3091, 0.0727, 0.9338], ["N", 0.0044, 0.4942, 0.6283], ["Si", 0.0755, 0.7667, 0.9392], ["O", 0.4706, 0.1348, 0.9232], ["Zr", 0.7924, 0.6657, 0.8953], ["N", 0.0685, 0.251, 0.8919], ["Si", 0.4552, 0.7753, 0.6993], ["O", 0.3348, 0.0495, 0.6667], ["O", 0.6362, 0.0902, 0.8394], ["O", 0.7786, 0.9392, 0.672], ["Si", 0.0879, 0.0955, 0.8222], ["O", 0.945, 0.7593, 0.9229], ["O", 0.6851, 0.3337, 0.7261], ["O", 0.8149, 0.1559, 0.9633], ["O", 0.6794, 0.4696, 0.7964], ["N", 0.7857, 0.0639, 0.7402], ["Si", 0.2833, 0.4882, 0.6927], ["O", 0.234, 0.8398, 0.6203], ["Si", 0.5207, 0.1395, 0.8412], ["O", 0.5182, 0.9994, 0.6263], ["Si", 0.6079, 0.9902, 0.7453], ["Si", 0.7229, 0.9231, 0.8875], ["O", 0.338, 0.8166, 0.6944], ["O", 0.8181, 0.4757, 0.6678], ["O", 0.511, 0.7712, 0.6675], ["Si", 0.5269, 0.2241, 0.7331], ["O", 0.139, 0.6932, 0.9196], ["O", 0.3764, 0.5187, 0.907], ["Si", 0.9748, 0.3313, 0.8926], ["O", 0.6092, 0.2897, 0.859], ["O", 0.674, 0.286, 0.6259], ["N", 0.9414, 0.3543, 0.726], ["O", 0.6938, 0.8297, 0.6248], ["Si", 0.0084, 0.1245, 0.8664], ["O", 0.0548, 0.7136, 0.6658], ["Si", 0.6481, 0.1296, 0.6408], ["O", 0.3166, 0.7293, 0.8786], ["Zr", 0.3253, 0.0558, 0.782], ["O", 0.0607, 0.2086, 0.7544], ["O", 0.0956, 0.4931, 0.8846], ["O", 0.9921, 0.4303, 0.9654], ["Zr", 0.1373, 0.1366, 0.7261], ["O", 0.8762, 0.4608, 0.768], ["O", 0.3826, 0.471, 0.6711], ["Si", 0.3824, 0.2033, 0.6767], ["O", 0.5123, 0.5092, 0.6236], ["Si", 0.8136, 0.0112, 0.9486], ["O", 0.2224, 0.0471, 0.9049], ["O", 0.5661, 0.85, 0.8755], ["Si", 0.7735, 0.6635, 0.7388], ["N", 0.5922, 0.8816, 0.7185], ["O", 0.7003, 0.7756, 0.9041], ["O", 0.3835, 0.6617, 0.7895], ["Si", 0.5519, 0.4376, 0.7755], ["O", 0.7934, 0.1228, 0.6301], ["N", 0.3434, 0.2021, 0.9574], ["Si", 0.1729, 0.199, 0.6405], ["O", 0.3758, 0.6168, 0.7127], ["O", 0.6382, 0.4948, 0.9102], ["O", 0.6155, 0.5369, 0.748], ["Si", 0.2644, 0.1063, 0.8725], ["Si", 0.4338, 0.7493, 0.8556], ["O", 0.2884, 0.6168, 0.6274], ["O", 0.2281, 0.202, 0.6733], ["Si", 0.7753, 0.3636, 0.8549], ["Si", 0.6751, 0.3324, 0.6622], ["O", 0.089, 0.7223, 0.8656], ["Zr", 0.8275, 0.769, 0.807], ["O", 0.8597, 0.5908, 0.7249], ["N", 0.7081, 0.3361, 0.9607], ["N", 0.3916, 0.6673, 0.9607], ["Zr", 0.8373, 0.1752, 0.8248], ["O", 0.372, 0.0611, 0.8589], ["O", 0.7704, 0.0201, 0.917], ["N", 0.9334, 0.6469, 0.8136], ["O", 0.9525, 0.2072, 0.6756], ["N", 0.5313, 0.3511, 0.6656], ["Si", 0.1466, 0.4889, 0.6402], ["Si", 0.1588, 0.6616, 0.8873], ["Zr", 0.2553, 0.8487, 0.6601], ["O", 0.4071, 0.2111, 0.711], ["N", 0.1079, 0.047, 0.8565], ["O", 0.6571, 0.6478, 0.6664], ["N", 0.8364, 0.0144, 0.8632], ["Si", 0.8468, 0.3194, 0.9513], ["Si", 0.8363, 0.4839, 0.7993], ["O", 0.5587, 0.9234, 0.7767], ["Zr", 0.509, 0.6421, 0.9355], ["N", 0.0497, 0.2207, 0.8343]]}, "definitions": "The barrier for holes is the channel's valence edge less the insulator's, and that for electrons is the insulator's conduction edge less the channel's. By our own rule, the glass's valence edge passes over one filled level for every 20 anions, which in oxides usually puts it 0.2 to 0.7 eV under the highest, and with nitrogen can put it further. Its conduction edge passes over up to as many empty levels that are spread over fewer than ten atoms.", "run_times": ["r²SCAN and HSE06 on the channel's crystal (4 atoms): 11 s on 16 vCPUs (Intel Xeon).", "melt, quench and vibrations of the glass with PET-MAD, 6 runs (113 atoms): 1,919 to 2,531 s each on 4 vCPUs (AMD EPYC).", "r²SCAN relaxation of the glass in the DFT code, 6 runs (113 atoms): 293 to 877 s each on 16 vCPUs (Intel Xeon).", "levels of the glass in the DFT code, once with HSE06 and twice with dielectric-dependent PBE0, 6 runs (113 atoms): 265 to 465 s each on 16 vCPUs (Intel Xeon).", "melt and quench of the insulator on the channel with PET-MAD, 10 runs (303 atoms): 1,390 to 2,240 s each on 16 vCPUs (AMD EPYC).", "r²SCAN relaxation of the stack in the DFT code, 10 runs (393 atoms): 470 to 1,534 s each on 16 vCPUs (Intel Xeon)."]}